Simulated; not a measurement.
{"formula": "KTl2Br4", "space_group": "P2/m", "property": "relaxed structure and formation energy", "method": {"name": "r²SCAN+rVV10", "program": "our DFT code", "known_error": "On compounds with a large volume per atom in our tests, it missed measured formation enthalpies by 0.06 eV per atom and volumes by 1.7% on average. Its competing phases and elements may have used any of our builds. Put on one zero, their energies agreed within 0.13 meV per atom in nine of ten, but about one magnetic run in fifty ended in another state."}, "notes": ["A learned potential took the relaxation's first steps, and DFT finished it. No distortion of lower symmetry was looked for, except any that an order of spins or orbitals brings, so the crystal may be unstable against one.", "The values with spin–orbit coupling rest on a further run, with no atom moved and the spins started along c. All the others leave it out. In our tests on six compounds, our DFT code and VASP differed by 0.01 eV per atom on average in the coupling's effect on the formation energy.", "The hull is built from a list of measured and predicted phases of these elements, in the same method. Most of those were relaxed by a learned potential and then loosely by DFT, which in a few left the potential's cell as it was.", "Without spin–orbit coupling, which lowers free atoms of Tl, Pb, Bi and Po, the cohesive energy is too high.", "A label such as Tl1 counts that element's sites, in the structure's order.", "The formation energy is relative to bcc K, hcp Tl and solid Br₂.", "Our list of phases has no other structure of this formula, so none was compared.", "Its gap is called direct or indirect in the zone of the magnetic cell, which is twice as large as the crystal's primitive cell and folds its bands.", "r²SCAN+rVV10 can choose the wrong magnetic order, or give one to a crystal that really has none."], "caution": "Some of these results are doubtful; see the notes after them.", "structure": {"cell": {"a": 8.054, "b": 4.409, "c": 8.107, "beta": 107.41}, "sites": [["K", "1a", 0, 0, 0], ["Tl", "1e", 0.5, 0.5, 0], ["Tl", "1g", 0.5, 0, 0.5], ["Br", "2m", 0.2821, 0, 0.7852], ["Br", "2n", 0.2664, 0.5, 0.2243]], "relaxed_in": "r²SCAN+rVV10", "before_relaxation": {"source": "a calculated one from the Alexandria database", "space_group": "P2/m", "cell": {"a": 8.151, "b": 4.716, "c": 8.192, "beta": 109.25}, "sites": [["K", "1a", 0, 0, 0], ["Tl", "1e", 0.5, 0.5, 0], ["Tl", "1g", 0.5, 0, 0.5], ["Br", "2m", 0.2951, 0, 0.7974], ["Br", "2n", 0.2681, 0.5, 0.2254]]}}, "values": {"formation_energy_eV_per_atom": -1.051, "energy_above_hull_meV_per_atom": 104, "cohesive_energy_eV_per_atom": 2.7, "band_gap_eV": 0.16, "gap_is_direct": false, "least_direct_gap_eV": 0.39, "density_g_per_cm3": 4.64, "volume_Å3_per_atom": 39.25, "magnetic_order": "antiferromagnetic", "kind_of_order_is_decided_in_this_method": true, "net_moment_μB_per_formula_unit": 0.0, "formation_energy_with_spin_orbit_eV_per_atom": -1.008, "band_gap_with_spin_orbit_eV": 0.16, "dimensions_of_bonding": 3, "is_polar": false, "nearest_neighbours_Å": {"Tl–Br": 2.98, "K–Br": 3.23}, "neighbours": {"K": "6 Br (4 at 3.23 and 2 at 3.25 Å) [KBr₆ octahedron, angles 81 to 99°]", "Tl1": "6 Br (2 at 2.98 and 4 at 3.02 Å) [TlBr₆ octahedron, angles 86 to 94°]", "Tl2": "6 Br (2 at 3.29 and 4 at 3.30 Å) [TlBr₆ octahedron, angles 81 to 99°]", "Br1": "3 Tl (2 at 3.02 and 1 at 3.29 Å) and 1 K at 3.25 Å", "Br2": "3 Tl (1 at 2.98 and 2 at 3.30 Å) and 2 K at 3.23 Å"}, "lowest_mixture_of_other_formulas": [{"formula": "Tl2Br3", "space_group": "C2/c", "share_of_atoms": 0.714, "formation_energy_eV_per_atom": -0.826, "structure_is_from": "the Materials Project"}, {"formula": "KBr", "space_group": "Fm-3m", "share_of_atoms": 0.286, "formation_energy_eV_per_atom": -1.979, "structure_is_from": "the Materials Project"}], "energy_above_that_mixture_meV_per_atom": 104}, "notes_on_the_results": {"notes": ["Through its 6 Br, each Tl shares edges with 6 Tl. That count leaves out K.", "Spin–orbit coupling changes the gap by at most a third, and on average narrows the direct gaps by under a third of the least one, so the bands are taken not to be inverted by it.", "In r²SCAN+rVV10, a gap as narrow as this crystal's is often half the real one, or less.", "By the formula's charges, its Tl has a partly filled s shell, so in the real crystal those ions may split into two valences, and have no moments. In our tests the lowest forms of BaBiO₃, SrBiO₃ and BiO₂ had two Bi sites and no moments."]}, "run_times": {"relaxation_and_ground_state": ["The learned potential PET-MAD, first guess at the structure, which DFT may not use (7 atoms): 13 s on 4 vCPUs (Intel Xeon).", "Our DFT code, r²SCAN+rVV10 single point, 9 runs (7 atoms): from 8 s (32 k-points, spin-polarised) to 20 s (80 k-points, spin-polarised, light settings) on 4 vCPUs (Intel Xeon), summing to 2.4 min.", "Our DFT code, r²SCAN+rVV10 single point, 14 runs (14 atoms, spin-polarised, light settings): from 7 s (40 k-points) to 18 s (45 k-points) on 16 vCPUs, summing to 2.5 min.", "Our DFT code, r²SCAN+rVV10 relaxation, 3 runs (spin-polarised): from 15 s (7 atoms, 324 k-points, 2 steps) to 28 s (14 atoms, 162 k-points, 3 steps) on 16 vCPUs (Intel Xeon), summing to 67 s.", "Our DFT code, r²SCAN+rVV10 single point with band energies, 3 runs (14 atoms, spin-polarised): from 12 s (30 k-points, bands at 13 k-points) to 49 s (162 k-points, bands at 53 k-points) on 16 vCPUs (Intel Xeon), summing to 1.7 min.", "Our DFT code, r²SCAN+rVV10+SOC single point with band energies, 2 runs (14 atoms, 30 k-points): 35 s (with a search for the band edges over many further k-points) and 36 s (bands at 13 k-points) on 16 vCPUs (Intel Xeon).", "Together these used 1.9 vCPU-hours."]}}